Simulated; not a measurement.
{"formula": "Nb3VC2P2", "space_group": "P3m1", "property": "orbital make-up of the electronic states", "method": {"name": "r²SCAN, with Löwdin's projections of the states", "program": "our DFT code", "known_error": "In our tests on 61 crystals, our DFT code and VASP agreed within 0.05 eV on a centre and 1 point on a share nine times in ten, but another choice of orbitals often changes a share by 10 to 60% of itself, and typically moves a centre by 0.1 eV, or by 0.3 for an early metal's d and 0.7 for a metal's p."}, "notes": ["Our DFT code projects the states on free atoms' orbitals, made orthogonal by Löwdin's method, and our own script averages over energy, so counts and shares are approximate.", "A shell's centre is the mean energy of the middle 80% of its filled states, over all its element's atoms, and its marks are the means around their 10% and 90% points. Its count includes its share of the bonds, so a formally empty shell has one too.", "Energies are from the Fermi level, and states are counted down to −17 eV. A shell may have gaps between its marks, so its centre is a mean and needn't be a level. Weight in a distant band can pull a mark far out, and the centre too.", "Densities of states are of both spins, and are converged to about 5%, except beside narrow peaks and in dips. Those at the Fermi level are averaged over about 0.1 eV, so beside a steep edge they take in its tail.", "The rest of the states lies in shells that aren't named, such as most elements' outer s, or in no orbital, as between the atoms. Most metals' empty p shells aren't projected on, so their neighbours' counts and shares take in part of that weight."], "structure": {"cell": {"a": 3.254, "c": 11.351}, "sites": [["Nb", "1a", 0, 0, 0], ["Nb", "1a", 0, 0, 0.3082], ["Nb", "1b", "1/3", "2/3", 0.5149], ["V", "1b", "1/3", "2/3", 0.8088], ["C", "1c", "2/3", "1/3", 0.4113], ["C", "1c", "2/3", "1/3", 0.8952], ["P", "1a", 0, 0, 0.6692], ["P", "1b", "1/3", "2/3", 0.1537]], "relaxed_in": "r²SCAN", "starting_structure": "a calculated one from the Open Quantum Materials Database"}, "values": {"filled_shells": {"Nb 4d": {"electrons_per_atom": 4.1, "centre_eV": null, "lower_mark_eV": null, "upper_mark_eV": -1.0}, "V 3d": {"electrons_per_atom": 3.9, "centre_eV": -2.98, "lower_mark_eV": -6.9, "upper_mark_eV": -0.5}, "C 2p": {"electrons_per_atom": 3.2, "centre_eV": -4.7, "lower_mark_eV": -6.4, "upper_mark_eV": -3.0}, "P 3p": {"electrons_per_atom": 3.6, "centre_eV": -4.29, "lower_mark_eV": -6.5, "upper_mark_eV": -1.9}}, "states_at_the_fermi_level_per_eV_per_atom": 0.36, "mean_states_per_eV_per_atom_in_ranges_from_the_fermi_level": {"−1.5 to 0 eV": 0.3, "−0.3 to 0 eV": 0.36, "0 to 0.3 eV": 0.37, "0 to 1.5 eV": 0.66}, "shares_at_the_fermi_level_percent": {"Nb 4d": 50, "V 3d": 32, "P 3p": 8, "C 2p": 6, "the rest": 4}, "states_at_the_fermi_level_per_eV_per_atom_of_its_element": {"Nb 4d": 0.48, "V 3d": 0.94, "C 2p": 0.083, "P 3p": 0.11}}, "ground_state": {"method": "r²SCAN", "program": "our DFT code", "energy_above_hull_meV_per_atom": 51, "magnetic_order": "none"}, "notes_on_the_results": {"notes": ["Part of Nb 4d lies far down, among the s bands, which pull its lower mark down to −9.4 eV, and can pull its centre too, which comes out at −4.00 eV, so neither is given as a value.", "Within 1.5 eV of the Fermi level the density of states, per eV and atom and averaged over about 0.1 eV, is highest (1.00) at +0.95 eV. Within 1.5 eV of the Fermi level it is lowest (0.18) at −1.00 eV."]}, "run_times": {"this_property": ["Our DFT code, r²SCAN single point with density of states (8 atoms, 507 k-points, 3,174-point k-mesh for the density of states): 12 s on 16 vCPUs (AMD EPYC)."]}}